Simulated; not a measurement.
{"formula": "NiCr2O4", "space_group": "I4_1/amd", "property": "orbital make-up of the electronic states", "method": {"name": "r²SCAN+U (U = 2.4 eV on Ni and 1 eV on Cr), with Löwdin's projections of the states", "program": "our DFT code", "known_error": "In our tests on eleven compounds of Cr to Ni, VASP's U, which acts on other orbitals than our DFT code's, gave the d states 1 to 9 points more of the valence edge, in one made the lowest empty state another band's, and moved the d states' centre up by up to 0.4 eV and the anion's p down by up to 0.6 in the five where those were compared, while another choice of orbitals often changes a share by 10 to 60% of itself."}, "notes": ["Our DFT code projects the states on free atoms' orbitals, made orthogonal by Löwdin's method, and our own script averages over energy, so counts and shares are approximate.", "A shell's centre is the mean energy of the middle 80% of its filled states, over all its element's atoms, and its marks are the means around their 10% and 90% points. Its count includes its share of the bonds, so a formally empty shell has one too.", "What a shell has below the lowest energy that is counted, as in the 2s bands of N, O and F, is left out, so its count can be short.", "Energies are from the valence-band top, and states are counted down to −12 eV. A shell may have gaps between its marks, so its centre is a mean and needn't be a level. Weight in a distant band can pull a mark far out, and the centre too.", "The U lowers the filled states of the shell that it acts on and raises the empty ones, so these figures depend on its size.", "The shares of the highest filled and the lowest empty state are means over any states that are degenerate with them. Those within 0.3 eV can differ, since a flatter band nearby can outweigh that state.", "The rest of the states lies in shells that aren't named, such as most elements' outer s, or in no orbital, as between the atoms. Most metals' empty p shells aren't projected on, so their neighbours' counts and shares take in part of that weight.", "The remaining notes are on the crystal's structure and ground state.", "In our tests on oxides, the gap in r²SCAN with a U missed measured ones by 0.5 eV on average, and was about as often too wide as too narrow.", "r²SCAN+U can choose the wrong magnetic order, or give one to a crystal that really has none."], "caution": "The crystal's structure or ground state is in some doubt; see the notes after the results.", "values": {"filled_shells": {"Ni 3d": {"electrons_per_atom": 8.1, "centre_eV": -3.85, "lower_mark_eV": -6.2, "upper_mark_eV": -1.8}, "Cr 3d": {"electrons_per_atom": 4.1, "centre_eV": -2.52, "lower_mark_eV": -5.9, "upper_mark_eV": -0.6}, "O 2p": {"electrons_per_atom": 5.1, "centre_eV": -4.12, "lower_mark_eV": -6.2, "upper_mark_eV": -1.6}}, "shares_within_0.3_eV_of_the_valence_band_top_percent": {"Cr 3d": 50, "O 2p": 36, "Ni 3d": 10, "the rest": 4}, "shares_within_0.3_eV_of_the_conduction_band_bottom_percent": {"Ni 3d": 72, "Cr 3d": 13, "O 2p": 7, "the rest": 8}, "shares_of_the_highest_filled_state_percent": {"Cr 3d": 54, "O 2p": 39, "Ni 3d": 5, "the rest": 3}, "shares_of_the_lowest_empty_state_percent": {"Ni 3d": 65, "Cr 3d": 21, "O 2p": 6, "the rest": 8}, "other_spins_edge_below_the_valence_band_top_eV": 0.44, "other_spins_edge_above_the_conduction_band_bottom_eV": 0.9, "top_and_bottom_have_opposite_spins": false}, "structure": {"origin_choice": 2, "cell": {"a": 5.96, "c": 8.137}, "sites": [["Ni", "4a", 0, 0.75, 0.125], ["Cr", "8d", 0, 0, 0.5], ["O", "16h", 0, 0.0276, 0.2561]], "relaxed_in": "r²SCAN+U (U = 2.4 eV on Ni and 1 eV on Cr)", "starting_structure": "a measured one from the Crystallography Open Database"}, "ground_state": {"method": "r²SCAN+U", "program": "our DFT code", "energy_above_hull_meV_per_atom": 23, "magnetic_order": "ferrimagnetic", "kind_of_order_is_decided_in_this_method": false}, "notes_on_the_results": {"notes": ["The remaining notes are on the crystal's structure and ground state.", "The magnetic order is undecided, since the states that were compared may fill their orbitals differently.", "In rougher runs, whose k-points may differ, another magnetic order has nearly the lowest one's energy, and a gap in r²SCAN+U that is about 0.4 eV wider.", "In its magnetic order, a distortion strains the crystal by up to 1.9% and shifts atoms by up to 0.07 Å, which is averaged out in the structure that is given."]}, "run_times": {"this_property": ["Our DFT code, r²SCAN+U single point with density of states (14 atoms, 6×6×6 k-mesh, 13×13×13 k-mesh for the density of states, spin-polarised): 79 s on 16 vCPUs (AMD EPYC)."]}}